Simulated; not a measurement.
{"formula": "Ag2Ga2Te3Se", "space_group": "C2", "property": "doping limits", "method": {"name": "r²SCAN+rVV10 supercells of the charged native defects, at one k-point, corrected for their size, and set against HSE06's band edges", "program": "VASP 6.6.1, with our DFT code for the band edges and the permittivity, and pydefect 0.10.1 for the correction", "known_error": "Where two crystals' limits differed by 0.75 eV or more, the one with the lower value had reached the higher measured carrier density in 26 of 26 p-type pairs, mostly against three oxides, and 36 of 47 n-type ones, and in wide gaps the limits can be too hopeful by 0.7 eV or more."}, "notes": ["The limits are from vacancies of Ag, Ga, Te and Se; interstitial Ag, Ga, Te and Se; the antisites Se on Ag, Se on Ga, Te on Ag, Te on Ga, Ag on Se, Ag on Te, Ga on Se, Ga on Te, Ga on Ag and Ag on Ga. Net charges are in brackets, with any spin. With its electrons paired, each is taken at its usual charges, or, if it has none, at growing charges of both signs, up to one that is too great for it, and beyond 4 only as far as its ions' full charges lead. Unpaired electrons are tried where one of those states has a level for them. A listed state needn't be the defect's stable one anywhere in the gap, and at a high charge may include carriers that the host traps beside it. The supercell has 48 atoms, and its images lie 11.6 Å apart. There, at one mean-value k-point, away from Γ, VASP relaxed 107 defect structures with PBEsol, and then, with r²SCAN+rVV10, each defect's best at each charge that it held. A relaxation stops, often at its first step in the second functional, once it is predicted to gain under 4 meV more in the first or 8 meV in the second, and that gain is counted. One that runs out of steps may have up to 50 meV left. The size correction (after Kumagai and Oba) uses a static permittivity of 11.6 to 12.0 by axis.", "A limit is the Fermi level at which the first of these native defects costs nothing, and says nothing of whether a dopant dissolves or is shallow.", "The remaining notes are on the crystal's structure and ground state.", "r²SCAN+rVV10 puts Cu's and Ag's filled d levels too high, so such a compound's gap is typically 0.6 to 1.1 eV too narrow, and can close.", "With spin–orbit coupling a gap in r²SCAN+rVV10 is usually too narrow, so it needn't be nearer the real one than the gap without."], "caution": "Some of these results are doubtful; see the notes after them.", "structure": {"cell": {"a": 13.197, "b": 6.291, "c": 6.198, "beta": 117.02}, "sites": [["Ag", "4c", 0.1179, 0, 0.857], ["Ga", "4c", 0.1218, 0.4778, 0.3822], ["Te", "2a", 0, 0.7118, 0], ["Te", "4c", 0.2499, 0.7345, 0.7341], ["Se", "2b", 0, 0.2663, 0.5]], "relaxed_in": "r²SCAN+rVV10", "starting_structure": "a calculated one from the Open Quantum Materials Database"}, "values": {"host_band_gap_eV": 1.26, "p_type_limit_above_valence_band_eV": -0.21, "n_type_limit_below_conduction_band_eV": 0.49, "growth_for_these_limits": "the best for each doping"}, "ground_state": {"method": "r²SCAN+rVV10", "program": "our DFT code", "energy_above_hull_meV_per_atom": 9, "magnetic_order": "none"}, "notes_on_the_results": {"notes": ["Aligned by the mean electrostatic potential, HSE06's valence-band top lies 0.28 eV below r²SCAN+rVV10's, and its conduction-band bottom 0.23 eV above r²SCAN+rVV10's, whose gap is 0.75 eV with the supercell's settings. These values leave out spin–orbit coupling, which narrows the ground state's gap by 0.14 eV. The chemical potentials are bounded by the crystal's competing phases, calculated in our DFT code with r²SCAN+rVV10 at 0 K. Any lower form of its own formula is ignored. These energies put the crystal 9 meV per atom above its competing phases of other formulas, which is within the functional's error, so it is taken as level with them, which narrows the chemical potentials' range or fixes them.", "p-type limit: −0.21 eV, counted from the valence-band top into the gap, and so inside the band. Only with the Fermi level there would Ga on Ag (2+) cost nothing. By HSE06's edges that is too near the edge to tell whether p-type doping is hindered. This is with chemical potentials, counted from the elements at 0 K, of −0.12 eV for Ag, −1.08 eV for Ga, 0.00 eV for Te and −0.44 eV for Se, in equilibrium with elemental Te, solid Ag₂Te from the Materials Project, solid Ga₂Se₃ from the Materials Project and solid AgGaTe₂ from the Materials Project.", "In that growth, with the Fermi level at the valence-band top, the formation energies, in the order in which the donors would pin it, are 0.41 eV for Ga on Ag (2+), 0.41 eV for interstitial Ag (+), 2.05 eV for interstitial Ga (3+), 1.70 eV for Te on Ag (2+, spin 1/2), 2.56 eV for Te on Ag (3+), 1.77 eV for interstitial Ga (2+, spin 1/2), 1.94 eV for the Te vacancy (2+), 1.97 eV for the Se vacancy (2+), 1.12 eV for Ga on Ag (+, spin 1/2), 1.24 eV for Te on Ga (+), 1.41 eV for Te on Ag (+), 4.36 eV for Ga on Te (3+), 1.71 eV for Se on Ag (+), 1.74 eV for Ag on Se (+), 1.74 eV for interstitial Ga (+), 1.84 eV for Se on Ga (+), 1.98 eV for Ag on Te (+), 2.60 eV for Ga on Te (+), 2.64 eV for Ga on Se (+) and 2.69 eV for the Te vacancy (+, spin 1/2). Where a defect costs more at a greater charge, by these energies it never takes that charge with the Fermi level in the gap. Ga on Ag (2+) has 1 Se at 2.52 Å and 3 Te at 2.65 to 2.68 Å, where Ag had 1 Se at 2.65 Å and 3 Te at 2.76 to 2.78 Å.", "n-type limit: 0.49 eV, counted from the conduction-band bottom into the gap. With the Fermi level there, the Ag vacancy (−) costs nothing. This is with chemical potentials, counted from the elements at 0 K, of 0.00 eV for Ag, −0.72 eV for Ga, −0.24 eV for Te and −0.68 eV for Se, in equilibrium with elemental Ag, solid Ag₂Te from the Materials Project, solid Ga₂Se₃ from the Materials Project and solid AgGaTe₂ from the Materials Project.", "In that growth, with the Fermi level at the conduction-band bottom, the formation energies, in the order in which the acceptors would pin it, are −0.49 eV for the Ag vacancy (−), −0.15 eV for Ag on Ga (2−), 0.12 eV for the Ga vacancy (3−), 0.64 eV for the Ga vacancy (2−, spin 1/2), 0.99 eV for the Se vacancy (2−), 0.62 eV for Ag on Ga (−, spin 1/2), 2.00 eV for Ga on Te (3−), 1.34 eV for the Te vacancy (2−), 2.15 eV for Ag on Te (3−), 2.27 eV for Ag on Se (2−, spin 1/2), 1.15 eV for the Se vacancy (−, spin 1/2), 3.48 eV for Ga on Se (3−), 2.34 eV for interstitial Se (2−), 2.35 eV for Ga on Se (2−, spin 1/2), 1.57 eV for the Te vacancy (−, spin 1/2), 1.66 eV for Ag on Te (−), 1.71 eV for Ga on Te (−), 1.78 eV for Ag on Se (−), 1.88 eV for Ga on Se (−) and 2.37 eV for interstitial Se (−, spin 1/2). Where a defect costs more at a greater charge, by these energies it never takes that charge with the Fermi level in the gap. For interstitial Te (2−) and a lower form of Ga on Se (3−) there is only a rough estimate from PBEsol, by which each would pin the Fermi level later. Around the Ag vacancy (−), its nearest Se (at first 2.65 Å away) moves about 0.2 Å inwards, and its 3 nearest Te (at first 2.76 to 2.78 Å away) move about 0.25 Å inwards.", "Se on Ag (3+), Se on Ag (2+), Se on Ga (3+), Se on Ga (2+), Te on Ga (3+), Te on Ga (2+), Ag on Se (3+), Ag on Se (2+), Ag on Te (3+), Ag on Te (2+), Ga on Se (3+), Ga on Se (5+), Ga on Se (2+), Ga on Se (4+), Ga on Te (5+), Ga on Te (2+) and Ga on Te (4+) are left out, since each doesn't hold that charge here, and takes electrons from the valence band or from distant atoms. Ag on Se (3−), Ag on Te (2−) and Ga on Te (2−) are left out, since each doesn't hold that charge here, and gives electrons to the conduction band or to distant atoms. Whether a defect holds a charge was tested only in PBEsol or r²SCAN, so a state that is left out might be held with the Fermi level between r²SCAN's band edge and HSE06's. The p-type limit lies beyond r²SCAN's own band edge, so such a state could pin the Fermi level sooner. A hole or an electron in a wide orbital that is made of a band's own states is taken to move with that band's edge from r²SCAN to HSE06. The formation energies above include that change, which is 0.57 eV for Te on Ag (3+), 0.28 eV for Te on Ag (2+, spin 1/2), 1.14 eV for Ga on Te (3+), 0.28 eV for the Ga vacancy (2−, spin 1/2), 0.23 eV for Ag on Se (2−, spin 1/2), 0.28 eV for Ag on Ga (−, spin 1/2) and 0.46 eV for Ga on Se (3−)."]}, "run_times": {"this_property": ["Our DFT code, r²SCAN single point, 2 runs (8 atoms): 12 s (48 k-points) and 27 s (180 k-points) on 4 vCPUs (AMD EPYC).", "Our DFT code, r²SCAN single point with band energies (8 atoms, 120 k-points, bands at 157 k-points): 16 s on 16 vCPUs (AMD EPYC).", "Our DFT code, r²SCAN single point with band energies, 2 runs (8 atoms): 22 s (120 k-points, bands at 5 k-points) and 23 s (75 k-points, bands at 4 k-points) on 4 vCPUs (AMD EPYC).", "Our DFT code, HSE06 single point with band energies (8 atoms, 75 k-points, bands at 1 k-point): 2.2 min on 16 vCPUs (AMD EPYC).", "Our DFT code, HSE06 single point (8 atoms, 75 k-points): 2.1 min on 16 vCPUs (AMD EPYC).", "Our DFT code, r²SCAN DFPT Γ-point phonons, permittivity and Born charges with their ground state (8 atoms, 180 k-points, further k-points of its own for the field's response): 4.6 min on 16 vCPUs (AMD EPYC).", "pydefect, finite-size charge corrections, 148 runs: 2 to 3 s each on 4 vCPUs, summing to 6.2 min.", "Its runs, timed or not, include those on the perfect crystal, and any on an element, but not those behind its hull of competing phases."]}}